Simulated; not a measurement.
{"formula": "SnS", "space_group": "Cmcm", "property": "surface energy and band edges", "of": {"face": "(0 1 0)", "termination": "Sn, with S at 0.32 Å beneath it as cut"}, "method": {"name": "r²SCAN+rVV10 on a slab, with HSE06 for the band edges that are marked so", "program": "dft", "known_error": "In our tests on ten faces, ionisation energies were on average 0.4 eV off in HSE06 and 0.8 in r²SCAN, and up to 1.1 and 1.7 too low (MgO), and seven faces' affinities 0.3 and 0.4 eV off on average, and up to 0.9 and 1.2; the surface energy is untested."}, "notes": ["Layers, chains or molecules can stay where the learned potential left them, with forces under the limit, so the outer atoms' moves are unsure.", "The cut breaks no bond between nearest neighbours.", "The slab is bare and stoichiometric. A learned potential (PET-OMat) chose its cut and starting positions, from which r²SCAN+rVV10 relaxed it, with its middle held. A reconstruction may have been missed.", "The values leave out spin–orbit coupling.", "The remaining notes are on the crystal's structure and ground state.", "A real form can lie above another if it is made at high pressure or temperature. DFT can also misrank two forms, as r²SCAN puts rutile above anatase, and hcp Co above bcc."], "caution": "Some of these results are doubtful; see the notes after them.", "values": {"surface_energy_J_per_m2": 0.26, "cleavage_energy_meV_per_A2": 32.5, "ionisation_energy_eV": 4.2, "electron_affinity_eV": 3.91, "ionisation_energy_hse06_eV": 4.26, "electron_affinity_hse06_eV": 3.7, "gap_at_face_eV": 0.3, "tensile_surface_stress_averaged_over_directions_N_per_m": 0.0, "outer_atoms_move_out_from_slab_middle_A": {"Sn": 0.02}}, "measured": ["Measured on SnS (Pnma): electron affinity 3.65 eV (single crystal, 300 K, XPS and IPES).", "Measured on SnS (Pnma): ionisation energy 4.71 eV (single crystal, 300 K, XPS)."], "structure": {"cell": {"a": 4.062, "b": 11.565, "c": 4.063}, "sites": [["Sn", "4c", 0, 0.1251, 0.25], ["S", "4c", 0, 0.3476, 0.25]], "relaxed_in": "r²SCAN+rVV10", "starting_structure": "a measured one from the Crystallography Open Database", "slab": {"atoms": 16, "thickness_A": 23.1, "surface_cell": {"a": 4.06, "b": 4.06, "gamma": 90.0}}}, "ground_state": {"method": "r²SCAN+rVV10", "program": "dft", "energy_above_hull_meV_per_atom": 23, "magnetic_order": "none"}, "notes_on_the_results": {"notes": ["Relaxed in a learned potential, the crystal itself gains a little by distorting, which may have lowered this surface energy by up to 0.02 J/m².", "The remaining notes are on the crystal's structure and ground state.", "The crystal lies 23 meV per atom above another structure of this formula, a measured one (COD 8104281) in space group Pnma.", "In r²SCAN+rVV10, a gap as narrow as this crystal's is often half the real one, or less."]}, "run_times": {"this_property": ["The learned potential PET-OMat, first guess at the structure, which DFT may not use (4 atoms): 11 s on 4 vCPUs (AMD EPYC).", "The learned potential PET-OMat, screening and relaxations of candidate slabs, 3 runs (at most 128 atoms): from 38 s (1 face) to 83 s (13 faces) on 16 vCPUs (AMD EPYC), summing to 2.7 min.", "r²SCAN+rVV10 relaxation in a fixed cell, 6 runs (cell with vacuum): from 8 s (12 atoms, 36 k-points, 4 steps) to 47 s (40 atoms, 12 k-points, 9 steps) on 16 vCPUs (AMD EPYC), summing to 2.3 min.", "r²SCAN+rVV10 single point, 6 runs: from 8 s (4 atoms, 294 k-points) to 20 s (16 atoms, 49 k-points, cell with vacuum) on 4 vCPUs (AMD EPYC), summing to 72 s.", "r²SCAN+rVV10 single point, 6 runs (cell with vacuum): from 7 s (24 atoms, 9 k-points) to 21 s (40 atoms, 20 k-points) on 16 vCPUs (AMD EPYC), summing to 86 s.", "r²SCAN+rVV10 single point with band energies, 3 runs (cell with vacuum): from 15 s (16 atoms, 49 k-points, bands at 39 k-points) to 41 s (32 atoms, 25 k-points, bands at 29 k-points) on 16 vCPUs (AMD EPYC), summing to 95 s.", "r²SCAN+rVV10 single point with band energies (4 atoms, 300 k-points, bands at 1 k-point): 9 s on 4 vCPUs (AMD EPYC).", "HSE06 single point with band energies (4 atoms, 300 k-points, bands at 5 k-points): 12 s on 16 vCPUs (AMD EPYC).", "HSE06 single point, 3 runs (cell with vacuum): from 45 s (12 atoms, 16 k-points) to 6.1 min (24 atoms, 9 k-points) on 16 vCPUs (AMD EPYC), summing to 13 min.", "Together these used 5.7 vCPU-hours.", "These runs were for 3 cuts of its faces together."]}}